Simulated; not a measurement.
{"formula": "Sr3SeO6", "space_group": "P2_1/c", "property": "lattice thermal conductivity", "of": {"temperature_K": 600}, "method": {"name": "the phonons' Boltzmann equation with three-phonon, four-phonon and isotope scattering, and wave-like tunnelling between branches, on forces from r²SCAN", "program": "The DFT code, phono3py 4.13 and FourPhonon 1.3, with our own scripts for the force constants", "known_error": "In our tests near 300 K, some in PBEsol, crystals that were too anharmonic for this method or had imaginary modes came out at 0.3 to 4 times the measured value."}, "notes": ["The crystal is taken as perfectly ordered, and any mixing of its elements on one kind of site, as in a solid solution, would usually lower the conductivity, and greatly if their masses differ widely.", "An element's sites are numbered in the order in which the structure lists them.", "Wavevectors q are in the reciprocal axes of the conventional cell.", "The remaining notes are on the crystal's structure and ground state.", "The crystal lies 26 meV per atom above another structure of this formula, one built by analogy with a form of Sr₃WO₆, in space group Cc.", "The gap in r²SCAN is typically 20 to 30% too narrow, by our tests."], "caution": "Some of these results are doubtful; see the notes after them.", "structure": {"cell": {"a": 5.78, "b": 5.84, "c": 9.974, "beta": 124.71}, "sites": [["Sr", "2a", 0, 0, 0], ["Sr", "4e", 0.26, 0.0369, 0.7506], ["Se", "2d", 0.5, 0, 0.5], ["O", "4e", 0.2116, 0.0236, 0.2869], ["O", "4e", 0.2881, 0.6816, 0.0368], ["O", "4e", 0.3694, 0.2494, 0.0452]], "relaxed_in": "r²SCAN", "starting_structure": "a calculated one from the Alexandria database"}, "values": {"conductivity_W_per_m_K": null}, "ground_state": {"method": "r²SCAN", "program": "dft", "energy_above_hull_meV_per_atom": 26, "magnetic_order": "none"}, "notes_on_the_results": {"notes": ["The conductivity isn't settled, since at 600 K the calculated widths of its phonons are on average 8.0% of their frequencies, and we trust this perturbation theory only up to 8%. The fitted force constants give no imaginary phonon.", "The solution itself came to 1.14 W/(m K), as a mean over directions. That and the figures below may be far off, and count as no values. In our tests, crystals that were too anharmonic mostly came out at 0.4 to 0.9 times their measured conductivities, but CuI at 4 times. The force constants were fitted to the forces in 70 randomly displaced supercells, with Born charges found by perturbation theory with r²SCAN.", "By direction, the solution came to 1.10 W/(m K) along a, 1.09 along b and 1.14 along c, and its principal values are 1.09, 1.09 and 1.22. The lowest lies 17° from a.", "The heat capacity is 2.80 MJ/(m³ K). In displacements as large as classical thermal motion's, the cubic forces are 17% of the harmonic ones. The strongest bonds set that figure, which says little of a loosely held atom. Over all the modes, most of which carry little heat, the phonons' widths are on average 8.0% of their frequencies. Four-phonon collisions make 24% of the scattering of those that carry the heat.", "Half of the heat is carried by phonons below 61 cm⁻¹, and nine tenths below 449, in a spectrum that reaches 715 and whose widest gap runs from 356 to 444. Half is carried by free paths of over 2.1 nm, in modes that hold 0.80% of the heat capacity. Half is carried by phonons that are faster than 2.5 km/s, and half by those that live longer than 0.86 ps. These medians follow whichever modes still carry the heat, so more scattering can raise them.", "By frequency, in steps of 100 cm⁻¹ from zero, the shares of the heat are 65, 18, 6, 1, 4 and 5%, with 2% above 600. By branch, counted from the lowest at each wavevector, the first 6 carry 15, 20, 21, 3, 3 and 1%, and the other 54 together 36%.", "These are the 8 modes with the largest shares of the heat on this mesh of 405 wavevectors, each with its number of equivalent wavevectors, its frequency, speed and lifetime, and their joint share: branch 3 at q = (0, 0, 1/5), ×2, 52 cm⁻¹, 6.2 km/s, 4.2 ps, 4.1%; branch 2 at q = (0, 1/9, 0), ×2, 24 cm⁻¹, 3.7 km/s, 9.8 ps, 2.9%; branch 3 at q = (0, 1/9, 1/5), ×4, 60 cm⁻¹, 5.5 km/s, 2.1 ps, 2.7%; branch 3 at q = (1/9, 0, −1/5), ×2, 44 cm⁻¹, 5.8 km/s, 3.1 ps, 2.6%; branch 3 at q = (1/9, 1/9, 0), ×4, 61 cm⁻¹, 5.5 km/s, 1.9 ps, 2.5%; branch 3 at q = (1/9, 0, 0), ×2, 43 cm⁻¹, 5.2 km/s, 3.4 ps, 2.4%; branch 3 at q = (1/9, 1/9, −1/5), ×4, 57 cm⁻¹, 5.5 km/s, 1.9 ps, 2.3%; branch 2 at q = (1/9, 1/9, 0), ×4, 31 cm⁻¹, 3.3 km/s, 4.4 ps, 2.0%. The modes nearest Γ also stand for the longer waves that the mesh misses, so their shares, and those of the lowest frequencies, depend on the mesh. The four-phonon rates are sampled at random, so the lifetime and share of a mode that is scattered mostly that way can be far off.", "It would be 18% higher without four-phonon scattering, the same with one isotope of each element, and the same by relaxation times, which treat every collision as resisting the flow. Tunnelling between modes gives 51% of it, or 0.58 W/(m K), which is left out of the shares of the heat above. Our own correction for the longest sound waves, which phono3py's mesh samples poorly, gives 7% of the conductivity. In grains of 100 nm, whose walls scatter every phonon, it is 1.09 W/(m K), or 96% as much. That includes 0.58 W/(m K) of tunnelling, which was calculated again with the walls' scattering added to the modes' widths. Of the heat in those grains, tunnelling aside, half is carried below 64 cm⁻¹ and nine tenths below 464, and the lowest three branches carry 53%. With tunnelling, the conductivity within such a grain is 1.06 W/(m K) along a, 1.05 along b and 1.09 along c. Tunnelling isn't calculated again for the mean values without four-phonon scattering and with one isotope of each element, but is held at 0.58 W/(m K).", "By the fitted force constants, the lowest optical mode at Γ is 86 cm⁻¹, with 78% of its kinetic energy on Sr (62% on Sr2 and 16% on Sr1) and 13% on O; and the lowest mode of the waves that double the cell, at q = (0, 1/2, 1/2), is 40 cm⁻¹, with 60% of its kinetic energy on Sr (42% on Sr2 and 18% on Sr1) and 40% on O (19% on O1 and 19% on O3). Under 40 cm⁻¹ the fit can be off by tens of cm⁻¹, and can hide a weak instability. A mode can be low because its atoms are heavy, so these shares needn't show which atom is held most loosely.", "At 600 K its phonons are strongly damped. Heat then also shifts their frequencies, which is left out, and can change the value by a third or more.", "A separate calculation of its harmonic spectrum, by frozen waves, found no imaginary mode at its own wavevectors."]}, "run_times": {"this_property": ["Drawing of randomly displaced supercells: 2 s on 4 vCPUs (AMD EPYC).", "r²SCAN single point, 70 runs: from 5 s (60 atoms, 6 k-points) to 25 s (100 atoms, 6 k-points) on 16 vCPUs (AMD EPYC), summing to 15 min.", "r²SCAN single point, 4 runs: from 15 s to 18 s (both of those: 60 atoms, 4 k-points) on 4 vCPUs (AMD EPYC), summing to 63 s.", "r²SCAN DFPT permittivity and Born charges with their ground state (20 atoms, 36 k-points, further k-points of its own for the field's response): 18 s on 16 vCPUs (AMD EPYC).", "phono3py and FourPhonon, phonon Boltzmann transport with three-phonon scattering and randomly sampled four-phonon processes, after a fit of force constants to given forces (20 atoms, 405 three-phonon q-points): 6.8 min on 16 vCPUs (Intel Xeon).", "Together these used 5.8 vCPU-hours."]}}